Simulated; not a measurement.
{"formula": "Ca2MgSe3", "space_group": "Immm", "property": "band gap", "method": {"name": "HSE06, without phonons or spin–orbit coupling, but for the values that name the coupling", "program": "dft", "known_error": "In our tests on 150 semiconductors to which it gave 1 to 4 eV, HSE06 missed the measured gap by 0.3 eV on average, and was up to about 1 eV too narrow in ionic ones."}, "notes": ["The change that spin–orbit coupling makes to the gap is from HSE06 made self-consistent with it.", "In our tests on 16 gaps under 4 eV, HSE06 with the coupling was 0.2 eV narrower than measured on average, and it can be 1 eV narrower in an ionic crystal.", "Coordinates of k are in the reciprocal axes of the conventional cell."], "structure": {"cell": {"a": 4.074, "b": 5.842, "c": 12.25}, "sites": [["Ca", "4i", 0, 0, 0.3323], ["Mg", "2a", 0, 0, 0], ["Se", "2d", 0.5, 0, 0.5], ["Se", "4j", 0.5, 0, 0.1553]], "relaxed_in": "r²SCAN", "starting_structure": "a calculated one from the Alexandria database"}, "values": {"band_gap_eV": 3.23, "gap_type": "indirect", "valence_top_at": "Γ", "conduction_bottom_at": "zone-boundary point k = (0, 0, 1)", "least_direct_gap_eV": 3.38, "least_direct_gap_at": "Γ", "band_gap_with_spin_orbit_eV": 3.1, "least_direct_gap_with_spin_orbit_eV": 3.25}, "ground_state": {"method": "r²SCAN", "program": "dft", "energy_above_hull_meV_per_atom": 35, "band_gap_eV": 2.76, "magnetic_order": "none"}, "run_times": {"this_property": ["HSE06 single point with band energies (6 atoms, 72 k-points, bands at 1 k-point): 10 s on 16 vCPUs (AMD EPYC).", "r²SCAN+SOC single point with band energies (6 atoms, 48 k-points, with a search for the band edges over many further k-points): 11 s on 16 vCPUs (AMD EPYC).", "HSE06+SOC single point (6 atoms, 72 k-points): 55 s on 16 vCPUs (AMD EPYC).", "Together these used 20 vCPU-minutes."]}}